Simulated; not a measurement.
{"formula": "NaZn(CO3)(OH)", "space_group": "Pc", "property": "piezoelectric response", "method": {"name": "r²SCAN, from the Berry phases and stresses of strained cells, the Born charges and the vibrations at Γ, at 0 K", "program": "dft", "known_error": "In our tests of r²SCAN on three crystals like wurtzite, d₃₃ was 2 to 20% from the measured one, and a soft crystal's coefficients, or those whose electrons' and atoms' parts largely cancel, can be much further off."}, "notes": ["The H nuclei's zero-point motion is left out, and can change the response greatly where a hydrogen bond is short or a group of atoms turns easily.", "The coefficients are the independent ones of one domain, in Voigt's notation, with x along a and y in the plane of a and b. e is for a held strain, and d for a free crystal. Both change sign in the inverted crystal.", "The remaining notes are on the crystal's structure and ground state.", "The gap in r²SCAN is typically 20 to 30% too narrow, by our tests."], "structure": {"cell": {"a": 3.36, "b": 5.452, "c": 9.245, "beta": 98.29}, "sites": [["Na", "2a", 0, 0.1647, 0], ["Zn", "2a", 0.4215, 0.3421, 0.3855], ["H", "2a", 0.8173, 0.0871, 0.2593], ["C", "2a", 0.4619, 0.2862, 0.6756], ["O", "2a", 0.3901, 0.4725, 0.5891], ["O", "2a", 0.4553, 0.313, 0.8143], ["O", "2a", 0.5397, 0.0774, 0.6235], ["O", "2a", 0.907, 0.1859, 0.3466]], "relaxed_in": "r²SCAN", "starting_structure": "a calculated one from the Open Quantum Materials Database"}, "values": {"largest_longitudinal_e_C_per_m2": 0.66, "largest_longitudinal_d_pC_per_N": 15.3, "largest_shear_d_pC_per_N": 24.7, "size_of_hydrostatic_d_pC_per_N": 0.3, "largest_longitudinal_g_mV_m_per_N": 154, "largest_thickness_coupling_k2_percent": 5.6, "largest_shear_thickness_coupling_k2_percent": 10.9, "largest_clamped_film_e31f_C_per_m2": 0.78, "largest_harvesting_figure_GPa": 6.8, "e_C_per_m2": {"e11": 0.09, "e12": 0.26, "e13": -0.39, "e15": 0.13, "e24": -0.17, "e26": 0.19, "e31": -0.05, "e32": -0.4, "e33": 0.51, "e35": -0.17}, "d_pC_per_N": {"d11": 0.8, "d12": 6.1, "d13": -6.6, "d15": 10.1, "d24": -10.5, "d26": 15.2, "d31": 0.2, "d32": -9.3, "d33": 8.8, "d35": -13.3}, "elastic_constants_GPa": {"C11": 96.9, "C12": 40.5, "C13": 32.1, "C22": 85.9, "C23": 45.1, "C33": 103, "C44": 26.5, "C55": 12.1, "C66": 17.8, "C15": -1.2, "C25": 0.7, "C35": -0.8, "C46": 7.3}}, "ground_state": {"method": "r²SCAN", "program": "dft", "energy_above_hull_meV_per_atom": 0, "magnetic_order": "none"}, "notes_on_the_results": {"notes": ["The longitudinal e is largest in size along (x, y, z) = (−0.37, 0.00, 0.93), at +0.66 C/m². Of that, −0.33 comes from the electrons with the atoms held, and +0.99 from the atoms' shifts, to which the vibration at 279 cm⁻¹ (68% O, 18% Zn and 11% C, by kinetic energy) gives +0.57.", "A plate's most nearly longitudinal thickness vibration has a coupling k² of up to 5.6%, with the plate's normal along (x, y, z) = (−0.51, 0.00, 0.86). Along it, the static permittivity with the cell held is 9.5, and the stiffness against stretching is 86 GPa. A shear thickness vibration's k² is up to 10.9%, with the normal along (x, y, z) = (−0.30, 0.55, 0.78). Its motion is along (x, y, z) = (−0.11, 0.85, −0.51), with an e of 0.47 C/m² in size and a stiffness at zero field of 23.0 GPa. The static permittivity along that normal is 8.8.", "In a film that its substrate holds in the plane, the transverse coefficient e₃₁,f, which is the charge on its faces for a stretch in the plane, is up to 0.78 C/m² in size, with the film's normal along (x, y, z) = (−0.45, 0.00, 0.89). With that normal, e₃₁,f is −0.78 C/m² for a stretch along (x, y, z) = (0.00, 1.00, 0.00), against −0.41 for one across that. Of the −0.78, +0.42 comes from the electrons with the atoms held, and −1.20 from the atoms' shifts. The harvesting figure e₃₁,f²/ε is up to 6.8 GPa, with the normal along (x, y, z) = (−0.47, 0.00, 0.88), where the film's relative permittivity is 10.1.", "In size, the largest longitudinal d is 15.3 pC/N, along (x, y, z) = (−0.50, 0.00, 0.86). The largest voltage coefficient g of a plate with electrodes on its faces, which is d over the free crystal's permittivity, both along its normal, is 154 mV m/N, along (x, y, z) = (−0.53, 0.00, 0.85). The largest shear coefficient of any cut is 24.7 pC/N in size, with the field along (x, y, z) = (−0.52, −0.52, 0.67), and the shear in a plane that contains the field. The hydrostatic coefficient, which is the polarisation that an equal pressure on all sides gives, is 0.3 pC/N in size."]}, "run_times": {"this_property": ["r²SCAN DFPT Γ-point phonons, permittivity and Born charges with their ground state (16 atoms, 60 k-points, further k-points of its own for the field's response): 42 s on 16 vCPUs (AMD EPYC).", "r²SCAN single point with Berry-phase polarisation, 5 runs (16 atoms, 120 k-points): 16 to 19 s each on 4 vCPUs (AMD EPYC), summing to 86 s.", "r²SCAN single point with Berry-phase polarisation, 4 runs (16 atoms, 120 k-points): 8 to 9 s each on 16 vCPUs (AMD EPYC), summing to 35 s.", "Together these used 26 vCPU-minutes."]}}